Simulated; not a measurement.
{"formula": "Nb5Si3", "space_group": "I4/mcm", "property": "shifts of the vibrations at Γ with pressure", "method": {"name": "harmonic modes at Γ, from force constants by perturbation theory in r²SCAN, in cells with 2% less and more volume, with the shape and atoms relaxed", "program": "The DFT code, with our own scripts for the modes and their slopes", "known_error": "In our only test on a metal, Sb, the slope was nearly twice the measured one, while in 14 insulators without moments, half of 62 measured slopes, all under 10 cm⁻¹ per GPa, were met within 0.4."}, "notes": ["A Grüneisen parameter is −d ln ν/d ln V, and a slope is that times the frequency over the bulk modulus, both at zero pressure and 0 K.", "In our tests, two codes' Grüneisen parameters differed by up to 0.15 for lines above 170 cm⁻¹, and mostly by up to 0.4 for those from 90 to 150, and none under 90 was compared. For a line near 90 cm⁻¹ that pressure softens fast, they were −5.9 and −4.4.", "The k-points can move a metal's low modes far: in our tests a denser mesh raised one by half in one metal, and made a large imaginary one real in another."], "caution": "Some of these results are doubtful; see the notes after them.", "values": {"highest_mode_slope_cm-1_per_GPa": 3.3, "highest_mode_gruneisen_parameter": 1.41, "least_gruneisen_parameter_of_modes_from_50_cm-1": 1.01, "modes": [{"frequency_cm-1": 150, "symmetry": "B1u", "allowed_in": "neither Raman nor infrared", "gruneisen_parameter": 2.0, "slope_cm-1_per_GPa": 1.5, "kinetic_energy_and_motion": "Nb 88%"}, {"frequency_cm-1": 150, "symmetry": "A1u", "allowed_in": "neither Raman nor infrared", "gruneisen_parameter": 1.4, "slope_cm-1_per_GPa": 1.0, "kinetic_energy_and_motion": "Nb 100%"}, {"frequency_cm-1": 156, "symmetry": "Eg", "allowed_in": "Raman", "gruneisen_parameter": 1.1, "slope_cm-1_per_GPa": 0.9, "kinetic_energy_and_motion": "Nb 91%"}, {"frequency_cm-1": 161, "symmetry": "Eu", "allowed_in": "infrared", "gruneisen_parameter": 1.6, "slope_cm-1_per_GPa": 1.3, "kinetic_energy_and_motion": "Nb 91%"}, {"frequency_cm-1": 168, "symmetry": "Eu", "allowed_in": "infrared", "gruneisen_parameter": 1.4, "slope_cm-1_per_GPa": 1.1, "kinetic_energy_and_motion": "Nb 89%"}, {"frequency_cm-1": 170, "symmetry": "B2u", "allowed_in": "neither Raman nor infrared", "gruneisen_parameter": 2.03, "slope_cm-1_per_GPa": 1.7, "kinetic_energy_and_motion": "Nb 100%"}, {"frequency_cm-1": 173, "symmetry": "A2u", "allowed_in": "infrared", "gruneisen_parameter": 1.74, "slope_cm-1_per_GPa": 1.5, "kinetic_energy_and_motion": "Nb 95%"}, {"frequency_cm-1": 174, "symmetry": "Eg", "allowed_in": "Raman", "gruneisen_parameter": 1.85, "slope_cm-1_per_GPa": 1.6, "kinetic_energy_and_motion": "Nb 98%"}, {"frequency_cm-1": 176, "symmetry": "A2g", "allowed_in": "neither Raman nor infrared", "gruneisen_parameter": 1.01, "slope_cm-1_per_GPa": 0.9, "kinetic_energy_and_motion": "Nb 79%, Si 21%"}, {"frequency_cm-1": 180, "symmetry": "B1u", "allowed_in": "neither Raman nor infrared", "gruneisen_parameter": 1.85, "slope_cm-1_per_GPa": 1.6, "kinetic_energy_and_motion": "Nb 96%"}, {"frequency_cm-1": 184, "symmetry": "A1g", "allowed_in": "Raman", "gruneisen_parameter": 1.92, "slope_cm-1_per_GPa": 1.7, "kinetic_energy_and_motion": "Nb 96%"}, {"frequency_cm-1": 188, "symmetry": "B1g", "allowed_in": "Raman", "gruneisen_parameter": 1.7, "slope_cm-1_per_GPa": 1.6, "kinetic_energy_and_motion": "Nb 98%"}, {"frequency_cm-1": 194, "symmetry": "B2g", "allowed_in": "Raman", "gruneisen_parameter": 1.38, "slope_cm-1_per_GPa": 1.3, "kinetic_energy_and_motion": "Nb 99%"}, {"frequency_cm-1": 196, "symmetry": "A2u", "allowed_in": "infrared", "gruneisen_parameter": 1.65, "slope_cm-1_per_GPa": 1.6, "kinetic_energy_and_motion": "Nb 97%"}, {"frequency_cm-1": 201, "symmetry": "A1u", "allowed_in": "neither Raman nor infrared", "gruneisen_parameter": 2.13, "slope_cm-1_per_GPa": 2.1, "kinetic_energy_and_motion": "Nb 100%"}, {"frequency_cm-1": 222, "symmetry": "Eg", "allowed_in": "Raman", "gruneisen_parameter": 1.92, "slope_cm-1_per_GPa": 2.1, "kinetic_energy_and_motion": "Nb 92%"}, {"frequency_cm-1": 227, "symmetry": "B2g", "allowed_in": "Raman", "gruneisen_parameter": 2.13, "slope_cm-1_per_GPa": 2.4, "kinetic_energy_and_motion": "Nb 98%"}, {"frequency_cm-1": 228, "symmetry": "Eu", "allowed_in": "infrared", "gruneisen_parameter": 1.38, "slope_cm-1_per_GPa": 1.5, "kinetic_energy_and_motion": "Nb 97%"}, {"frequency_cm-1": 236, "symmetry": "A1g", "allowed_in": "Raman", "gruneisen_parameter": 2.06, "slope_cm-1_per_GPa": 2.4, "kinetic_energy_and_motion": "Nb 99%"}, {"frequency_cm-1": 239, "symmetry": "Eu", "allowed_in": "infrared", "gruneisen_parameter": 1.38, "slope_cm-1_per_GPa": 1.6, "kinetic_energy_and_motion": "Nb 91%"}, {"frequency_cm-1": 293, "symmetry": "A2u", "allowed_in": "infrared", "gruneisen_parameter": 1.73, "slope_cm-1_per_GPa": 2.5, "kinetic_energy_and_motion": "Si 92%"}, {"frequency_cm-1": 298, "symmetry": "A2g", "allowed_in": "neither Raman nor infrared", "gruneisen_parameter": 1.81, "slope_cm-1_per_GPa": 2.6, "kinetic_energy_and_motion": "Si 83%, Nb 17%"}, {"frequency_cm-1": 342, "symmetry": "Eg", "allowed_in": "Raman", "gruneisen_parameter": 1.78, "slope_cm-1_per_GPa": 3.0, "kinetic_energy_and_motion": "Si 90%"}, {"frequency_cm-1": 344, "symmetry": "Eu", "allowed_in": "infrared", "gruneisen_parameter": 1.82, "slope_cm-1_per_GPa": 3.1, "kinetic_energy_and_motion": "Si 90%"}, {"frequency_cm-1": 359, "symmetry": "Eg", "allowed_in": "Raman", "gruneisen_parameter": 1.42, "slope_cm-1_per_GPa": 2.5, "kinetic_energy_and_motion": "Si 91%"}, {"frequency_cm-1": 366, "symmetry": "Eu", "allowed_in": "infrared", "gruneisen_parameter": 1.33, "slope_cm-1_per_GPa": 2.4, "kinetic_energy_and_motion": "Si 81%, Nb 19%"}, {"frequency_cm-1": 388, "symmetry": "B1u", "allowed_in": "neither Raman nor infrared", "gruneisen_parameter": 1.41, "slope_cm-1_per_GPa": 2.7, "kinetic_energy_and_motion": "Si 84%, Nb 16%"}, {"frequency_cm-1": 389, "symmetry": "B1g", "allowed_in": "Raman", "gruneisen_parameter": 1.39, "slope_cm-1_per_GPa": 2.6, "kinetic_energy_and_motion": "Si 98%"}, {"frequency_cm-1": 393, "symmetry": "A2u", "allowed_in": "infrared", "gruneisen_parameter": 1.34, "slope_cm-1_per_GPa": 2.6, "kinetic_energy_and_motion": "Si 85%, Nb 15%"}, {"frequency_cm-1": 403, "symmetry": "A2g", "allowed_in": "neither Raman nor infrared", "gruneisen_parameter": 1.3, "slope_cm-1_per_GPa": 2.6, "kinetic_energy_and_motion": "Si 96%"}, {"frequency_cm-1": 441, "symmetry": "Eu", "allowed_in": "infrared", "gruneisen_parameter": 1.41, "slope_cm-1_per_GPa": 3.0, "kinetic_energy_and_motion": "Si 81%, Nb 19%"}, {"frequency_cm-1": 469, "symmetry": "A1g", "allowed_in": "Raman", "gruneisen_parameter": 1.4, "slope_cm-1_per_GPa": 3.2, "kinetic_energy_and_motion": "Si 96%; stretches Si–Si"}, {"frequency_cm-1": 476, "symmetry": "B2g", "allowed_in": "Raman", "gruneisen_parameter": 1.41, "slope_cm-1_per_GPa": 3.3, "kinetic_energy_and_motion": "Si 97%; stretches Si–Si"}], "bulk_modulus_GPa": 204, "percent_change_of_axes_for_1_percent_of_volume": {"a": 0.32, "c": 0.36}}, "structure": {"cell": {"a": 6.586, "c": 11.882}, "sites": [["Nb", "4c", 0, 0, 0], ["Nb", "16l", 0.1664, 0.6664, 0.1487], ["Si", "4a", 0, 0, 0.25], ["Si", "8h", 0.3713, 0.8713, 0]], "relaxed_in": "r²SCAN", "starting_structure": "a measured one from the Crystallography Open Database"}, "ground_state": {"method": "r²SCAN", "program": "dft", "energy_above_hull_meV_per_atom": 0, "magnetic_order": "none"}, "notes_on_the_results": {"notes": ["If it's really a metal, free electrons largely hide the infrared lines.", "A separate calculation of its harmonic spectrum, by frozen waves, found no imaginary mode at its own wavevectors.", "The remaining notes are on the crystal's structure and ground state.", "Learned potentials relaxed some other structures of this formula and put them higher, and DFT didn't calculate them, so one may still be lower."]}, "run_times": {"this_property": ["r²SCAN relaxation in a fixed cell, 5 runs (16 atoms, 432 k-points): from 25 s (3 steps) to 40 s (4 steps) on 16 vCPUs (AMD EPYC), summing to 2.5 min.", "r²SCAN DFPT Γ-point phonons with their ground state, 3 runs (16 atoms, 432 k-points): 17 to 22 min each on 16 vCPUs (AMD EPYC), summing to 62 min.", "Together these used 17 vCPU-hours."]}}